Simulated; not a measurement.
{"material": "amorphous SiO₂/largely crystalline HfO₂ with an oxide layer of 75% Ti and 25% Sn", "family": "dipole layers between amorphous silica and largely crystalline hafnia", "design": {"dopant": "Sn", "codopant": "Ti", "share": 75}, "added_cations_1e14_per_cm2": {"Sn": 1.81, "Ti": 5.44}, "method": "Learned potentials made this structure. NEP89 quenched the two films, and PET-MAD relaxed them, and then, with every mass set to 25 u, melted the middle of the stack at 5000 K, held it at 3200 K for 4.5 ps, cooled it to 1400 K in 9 ps and then to 100 K, and relaxed it. r²SCAN at 500 eV (PAW, Γ point, dipole correction) then relaxed it for up to 12 steps, towards 0.12 eV/Å. Atoms tagged 0 stayed where the potentials put them, and those tagged 2 moved as one body. The undoped stacks' and crystalline oxides' values were calculated beforehand in the DFT code, with the same PAW files. A threshold shift is the vacuum step of a blank, which is the same stack with a layer of HfO₂, less this stack's.", "check_against_measurements": "This method missed its check: for six elements, differences between mean shifts were 0.32 V off, where 0.25 was allowed and predicting no change gives 0.44. That supports a large change's direction, and not its size. The other quantities are unchecked. No measured shift was compared for Sn. Measured with Ti alone, in other stacks: about +0.25 V for 1 nm of its oxide (Maeng et al., Applied Physics Letters 96, 082905, 2010).", "limits": "There is no silicon channel, gate metal or fixed charge, and the layer was put at the interface by hand. The potentials have no explicit long-range electrostatics. PET-MAD's energies favour large dipoles more than r²SCAN's do, so it probably exaggerates differences between layers. The slab's free faces can set its gap. The melt's height is fixed by an assumed volume for each oxide, which the added thickness mostly repeats.", "note": "This is one small glass. Its step scatters from glass to glass by 0.6 to 1.2 V, depending on the layer, so only the mean of many is a prediction. A state's shares are as the DFT code divides it among the atoms, and another division would give other shares.", "zero_of_the_shifts": "The blank only adds HfO₂ to HfO₂, which should shift nothing, yet its vacuum step lies 0.26 ± 0.05 V from that of the stack with no layer, for an unknown cause. So the zero of these shifts is unsure by about that much, and those from the blank were mostly more negative than the measured ones. This layer's mean shift is negative from the blank and positive from the stack with no layer, so the calculation doesn't show which way it moves a threshold.", "threshold_shift_of_all_cells_V": {"mean": -0.15, "standard_error": 0.065, "cells": 123, "mean_from_the_stack_with_no_layer": 0.126}, "r2SCAN": {"vacuum_step_hafnia_less_silica_eV": -0.138, "slab_gap_eV": 1.979, "highest_filled_state_shares": {"O": 0.96, "Si": 0.0, "Hf": 0.04, "Sn": 0.0, "Ti": 0.0}, "lowest_empty_state_shares": {"O": 0.25, "Si": 0.0, "Hf": 0.02, "Sn": 0.04, "Ti": 0.69}, "threshold_shift_V": -0.889, "largest_force_left_eV_per_angstrom": 0.962, "dopants": {"Sn": {"effective_coordination_number": 4.61, "oxygen_bond_angstrom": 2.027, "share_of_its_oxygens_on_Si": 0.3, "share_of_its_oxygens_on_Hf": 0.7}, "Ti": {"effective_coordination_number": 4.75, "oxygen_bond_angstrom": 1.896, "share_of_its_oxygens_on_Si": 0.23, "share_of_its_oxygens_on_Hf": 0.73}}, "Si_O_Si_bridges": 46, "oxygens_on_one_Si": 6, "O_O_bonds": 0}, "structure_from_the_learned_potentials": {"cell_angstrom": [10.5, 10.5, 29.0], "elements": "O Si O Si O O O O O O Si O Si O O O O Si O Si O O O Si O O Si O O O O Si Si Si O O Si O Si O O O O O O O Si Si Si O Si O Si Si O Si O O O O Si O Si Si O O O O O O Si O O Hf O O O O O O O Hf O O Hf O O Hf Hf Hf Hf O O O O O Hf O O O O O Hf O Hf Hf Hf O Hf O Hf Hf O O O Hf O Hf Hf O O O O Hf O O O O O O Hf O O Hf O O Hf O O Hf Hf O O O O O O Sn Ti Ti O O O O Ti Ti O Ti O O O O O Sn O O O Ti", "tags": "100011000101101101011011100110011111000111001110001001111000010000000100112112122211122211122211212112212121122112112112212212222112221121122211111111111111111111111111", "positions_angstrom": [[1.041, 3.36, 10.183], [8.499, 0.38, 6.465], [6.005, 5.307, 8.057], [9.253, 5.872, 7.0], [8.361, 0.854, 12.357], [6.882, 3.726, 10.025], [2.183, 1.842, 8.246], [8.112, 10.235, 7.908], [0.698, 2.908, 6.325], [6.125, 8.959, 9.177], [9.8, 2.844, 7.172], [9.411, 5.561, 10.45], [0.998, 1.986, 9.319], [5.594, 0.103, 7.438], [2.803, 3.692, 12.031], [6.866, 0.852, 9.9], [1.512, 9.627, 7.914], [6.346, 8.275, 10.592], [10.091, 1.973, 8.509], [8.871, 6.964, 9.873], [4.317, 4.147, 9.76], [7.318, 10.379, 5.453], [6.213, 2.095, 11.986], [3.902, 4.638, 11.268], [6.752, 9.528, 11.652], [7.854, 5.862, 6.167], [1.434, 7.113, 6.15], [0.201, 10.075, 12.359], [2.667, 8.308, 9.942], [1.994, 0.681, 5.885], [9.397, 4.352, 7.538], [10.216, 8.521, 12.12], [1.215, 0.745, 11.916], [1.205, 3.514, 11.799], [5.342, 4.566, 12.064], [2.636, 0.602, 12.581], [5.011, 2.874, 6.25], [5.503, 6.865, 5.95], [4.252, 7.87, 5.957], [7.321, 7.035, 10.324], [1.027, 7.587, 11.972], [1.19, 0.732, 10.31], [9.069, 6.907, 8.263], [4.816, 9.271, 5.242], [9.463, 8.284, 10.691], [3.106, 6.049, 11.233], [6.615, 3.623, 11.636], [2.5, 8.381, 8.306], [2.096, 2.129, 6.641], [8.59, 2.023, 6.442], [2.596, 7.567, 11.408], [5.71, 4.23, 5.669], [5.738, 3.947, 8.933], [9.245, 5.106, 12.0], [8.044, 4.04, 12.282], [6.964, 0.713, 11.536], [0.215, 4.606, 12.424], [1.685, 7.072, 7.77], [0.053, 6.23, 6.032], [9.991, 10.393, 6.159], [1.025, 9.971, 6.384], [3.217, 8.279, 12.781], [6.66, 10.376, 8.62], [6.28, 5.552, 6.456], [3.852, 8.416, 7.424], [5.303, 1.534, 5.368], [3.381, 3.003, 6.216], [5.571, 2.79, 7.794], [1.128, 8.597, 5.556], [0.622, 2.146, 12.467], [5.718, 0.02, 5.815], [2.946, 6.941, 5.465], [6.825, 5.688, 15.197], [1.276, 9.819, 16.841], [6.513, 8.85, 21.939], [8.868, 6.413, 12.841], [8.461, 9.907, 19.971], [6.51, 3.603, 21.94], [7.871, 8.334, 16.339], [8.263, 3.277, 23.751], [8.263, 8.528, 23.752], [4.761, 4.717, 22.234], [0.929, 1.122, 17.821], [3.355, 1.708, 15.327], [9.956, 0.695, 19.489], [10.011, 8.851, 21.935], [1.269, 0.835, 23.698], [8.261, 9.966, 22.225], [3.468, 3.009, 16.888], [3.001, 5.624, 19.363], [6.701, 5.915, 19.623], [10.015, 0.876, 21.744], [4.763, 0.835, 23.698], [3.009, 3.604, 21.941], [1.211, 10.372, 20.115], [8.473, 1.264, 17.839], [4.763, 9.965, 22.226], [3.826, 5.005, 17.258], [1.26, 3.275, 23.758], [5.279, 7.736, 16.826], [10.135, 2.74, 19.191], [6.512, 6.127, 21.749], [3.011, 7.381, 23.33], [8.842, 6.728, 18.97], [3.011, 2.128, 23.326], [2.655, 7.716, 14.78], [10.012, 2.13, 23.326], [5.504, 2.468, 16.904], [10.048, 4.888, 19.427], [1.257, 8.528, 23.752], [1.262, 4.715, 22.233], [8.189, 7.13, 14.543], [1.102, 5.821, 18.216], [3.014, 0.881, 21.738], [10.123, 9.411, 17.956], [4.712, 8.857, 18.568], [4.758, 3.275, 23.754], [8.382, 8.531, 18.452], [2.908, 0.774, 19.576], [10.015, 3.6, 21.939], [8.255, 0.838, 23.696], [1.396, 4.702, 20.222], [1.268, 6.087, 23.702], [1.26, 9.967, 22.225], [4.173, 6.368, 14.879], [3.016, 6.131, 21.746], [3.01, 8.855, 21.944], [10.011, 6.127, 21.748], [8.264, 6.087, 23.704], [1.428, 6.206, 14.533], [10.114, 2.455, 17.027], [6.51, 0.877, 21.74], [4.763, 8.524, 23.752], [6.513, 7.379, 23.33], [3.192, 2.537, 18.736], [8.142, 4.629, 20.147], [10.012, 7.383, 23.328], [4.861, 5.067, 19.99], [4.565, 10.209, 20.027], [6.51, 2.13, 23.324], [8.264, 4.717, 22.231], [4.762, 6.084, 23.708], [6.457, 7.903, 19.178], [6.646, 5.2, 17.659], [1.726, 7.848, 16.566], [4.422, 9.21, 14.937], [3.484, 7.469, 19.143], [0.809, 5.64, 16.3], [3.408, 0.329, 14.213], [5.142, 8.862, 13.003], [1.334, 3.606, 16.403], [9.355, 5.949, 15.696], [5.107, 7.76, 11.428], [9.325, 8.692, 13.586], [6.982, 1.456, 16.751], [6.24, 9.194, 15.812], [10.196, 0.847, 15.493], [7.958, 4.72, 16.448], [3.055, 10.045, 17.885], [8.102, 2.959, 15.944], [4.989, 0.105, 13.049], [1.956, 9.77, 14.886], [9.479, 4.396, 17.507], [9.03, 0.216, 14.072], [6.065, 10.222, 17.348], [7.26, 0.311, 15.167], [6.585, 8.283, 14.076], [5.18, 6.016, 16.271]]}, "structure_after_r2SCAN": {"cell_angstrom": [10.5, 10.5, 29.0], "elements": "O Si O Si O O O O O O Si O Si O O O O Si O Si O O O Si O O Si O O O O Si Si Si O O Si O Si O O O O O O O Si Si Si O Si O Si Si O Si O O O O Si O Si Si O O O O O O Si O O Hf O O O O O O O Hf O O Hf O O Hf Hf Hf Hf O O O O O Hf O O O O O Hf O Hf Hf Hf O Hf O Hf Hf O O O Hf O Hf Hf O O O O Hf O O O O O O Hf O O Hf O O Hf O O Hf Hf O O O O O O Sn Ti Ti O O O O Ti Ti O Ti O O O O O Sn O O O Ti", "tags": "100011000101101101011011100110011111000111001110001001111000010000000100112112122211122211122211212112212121122112112112212212222112221121122211111111111111111111111111", "positions_angstrom": [[1.138, 3.127, 10.291], [8.499, 0.38, 6.465], [6.005, 5.307, 8.057], [9.253, 5.872, 7.0], [8.227, 0.645, 12.394], [6.929, 3.736, 9.984], [2.183, 1.842, 8.246], [8.112, 10.235, 7.908], [0.698, 2.908, 6.325], [6.376, 8.782, 8.958], [9.8, 2.844, 7.172], [9.726, 5.382, 10.331], [0.989, 1.854, 9.317], [5.594, 0.103, 7.438], [2.946, 3.543, 12.08], [6.619, 0.696, 10.005], [1.512, 9.627, 7.914], [6.547, 8.065, 10.356], [10.091, 1.973, 8.509], [9.102, 6.804, 9.859], [4.33, 4.059, 9.76], [7.318, 10.379, 5.453], [6.341, 2.178, 12.025], [3.971, 4.534, 11.278], [7.008, 9.163, 11.498], [7.854, 5.862, 6.167], [1.434, 7.113, 6.15], [0.178, 9.79, 12.337], [2.669, 8.26, 9.933], [1.994, 0.681, 5.885], [9.397, 4.352, 7.538], [10.306, 8.066, 12.249], [1.273, 0.378, 11.822], [1.371, 3.202, 11.892], [5.424, 4.605, 12.021], [2.771, 0.066, 12.24], [5.011, 2.874, 6.25], [5.503, 6.865, 5.95], [4.252, 7.87, 5.957], [7.571, 6.821, 10.358], [1.364, 7.466, 12.276], [1.058, 0.539, 10.234], [9.069, 6.907, 8.263], [4.816, 9.271, 5.242], [9.862, 8.018, 10.654], [3.125, 5.917, 11.186], [6.71, 3.662, 11.607], [2.5, 8.381, 8.306], [2.096, 2.129, 6.641], [8.59, 2.023, 6.442], [2.812, 7.482, 11.35], [5.71, 4.23, 5.669], [5.738, 3.947, 8.933], [9.505, 4.971, 11.875], [8.118, 4.228, 12.22], [6.718, 0.575, 11.69], [0.271, 4.21, 12.475], [1.685, 7.072, 7.77], [0.053, 6.23, 6.032], [9.991, 10.393, 6.159], [1.025, 9.971, 6.384], [3.587, 8.089, 12.665], [6.66, 10.376, 8.62], [6.28, 5.552, 6.456], [3.852, 8.416, 7.424], [5.303, 1.534, 5.368], [3.381, 3.003, 6.216], [5.571, 2.79, 7.794], [1.128, 8.597, 5.556], [0.913, 1.79, 12.565], [5.718, 0.02, 5.815], [2.946, 6.941, 5.465], [6.948, 5.229, 14.944], [1.31, 9.347, 16.559], [6.613, 8.164, 21.665], [9.416, 6.392, 12.664], [8.562, 9.304, 19.744], [6.611, 2.917, 21.666], [8.014, 7.78, 16.148], [8.364, 2.591, 23.477], [8.363, 7.842, 23.478], [4.861, 4.031, 21.96], [1.089, 0.571, 17.665], [3.465, 1.317, 14.976], [10.061, 0.112, 19.269], [10.112, 8.165, 21.661], [1.37, 0.149, 23.425], [8.362, 9.28, 21.952], [3.657, 2.504, 16.642], [3.106, 5.048, 19.209], [6.787, 5.295, 19.357], [10.115, 0.19, 21.47], [4.864, 0.149, 23.424], [3.109, 2.918, 21.667], [1.309, 9.731, 19.853], [8.599, 0.738, 17.677], [4.863, 9.279, 21.952], [3.993, 4.496, 16.884], [1.36, 2.589, 23.485], [5.378, 7.285, 16.511], [10.266, 2.197, 18.959], [6.612, 5.441, 21.475], [3.112, 6.695, 23.056], [8.986, 6.181, 18.786], [3.112, 1.442, 23.052], [2.556, 7.168, 14.337], [10.112, 1.444, 23.053], [5.652, 1.95, 16.664], [10.147, 4.378, 19.221], [1.358, 7.842, 23.479], [1.362, 4.029, 21.959], [8.347, 6.717, 14.456], [1.258, 5.325, 18.004], [3.115, 0.195, 21.464], [10.2, 8.892, 17.713], [4.803, 8.266, 18.311], [4.858, 2.589, 23.48], [8.48, 7.952, 18.254], [2.978, 0.165, 19.283], [10.115, 2.914, 21.666], [8.355, 0.152, 23.422], [1.5, 4.058, 19.955], [1.368, 5.401, 23.428], [1.361, 9.281, 21.951], [4.243, 6.09, 14.576], [3.117, 5.445, 21.472], [3.111, 8.169, 21.67], [10.112, 5.441, 21.475], [8.364, 5.401, 23.43], [1.656, 5.44, 14.316], [10.286, 1.965, 16.876], [6.61, 0.191, 21.466], [4.863, 7.838, 23.478], [6.613, 6.693, 23.057], [3.355, 1.938, 18.446], [8.237, 4.017, 19.864], [10.112, 6.697, 23.054], [4.96, 4.421, 19.704], [4.635, 9.595, 19.752], [6.61, 1.444, 23.05], [8.364, 4.031, 21.957], [4.862, 5.398, 23.434], [6.545, 7.28, 18.893], [6.77, 4.686, 17.364], [1.52, 7.321, 16.079], [4.834, 9.141, 14.611], [3.598, 6.873, 18.886], [0.926, 5.113, 16.1], [3.546, -0.083, 13.93], [5.506, 8.578, 12.721], [1.464, 3.086, 16.255], [9.498, 5.343, 15.366], [5.226, 7.562, 11.103], [9.494, 8.391, 13.736], [7.144, 0.936, 16.59], [6.36, 8.761, 15.612], [10.406, 0.352, 15.379], [8.073, 4.16, 16.183], [3.121, 9.407, 17.593], [8.287, 2.397, 15.712], [5.4, -0.035, 12.601], [2.206, 9.327, 14.667], [9.584, 3.914, 17.284], [9.187, -0.08, 13.908], [6.224, 9.699, 17.178], [7.458, -0.178, 15.042], [6.738, 7.762, 13.817], [5.277, 5.567, 15.91]]}, "run_times": ["melt and quench of 2 cells with the learned potential PET-MAD, 64 runs (168 atoms): 2,200 to 5,316 s each on 4 vCPUs (AMD EPYC, Intel Xeon).", "r²SCAN relaxation, 128 runs (168 atoms): 105 to 1,274 s each on 16 vCPUs (AMD EPYC, Intel Xeon).", "HSE06 single point, 4 runs (168 atoms): 670 to 1,073 s each on 16 vCPUs (AMD EPYC, Intel Xeon)."]}